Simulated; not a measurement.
{"formula": "La5YSn3", "space_group": "P6_3/mcm", "property": "electric field gradients and quadrupole couplings", "method": {"name": "r²SCAN", "program": "dft", "known_error": "In our tests on 74 crystals, none a known magnet or with a U, 83 quadrupole couplings lay typically 10% from the measured ones, but small ones can be far off, and in four salts with nearly degenerate d orbitals Fe's Mössbauer splittings were mostly 1.6 to 3 times too large."}, "notes": ["The gradients are for atoms at rest. Vzz is the tensor's principal value of largest size. A coupling is the size of eQVzz/h, for the isotope's tabulated quadrupole moment Q (Stone, IAEA, INDC(NDS)-0833, 2021). A site's number counts its element's sites in the structure's order.", "Spin–orbit coupling is left out, which can move the gradients at and beside Sn. In our tests it moved some heavy elements' by next to nothing, and Bi's in Bi₂Se₃ by over half.", "The gradients are those of the magnetic state, whose order, uneven filling of the orbitals or slight distortion can give a site a gradient or an asymmetry that the structure's symmetry forbids. Where it makes a site's atoms differ, the largest is given. An NQR line leaves out the hyperfine field of that order, which would split it.", "The remaining notes are on the crystal's structure and ground state.", "r²SCAN can give a metal moments that are too large, or that the real one lacks, and can choose the wrong order."], "caution": "Some of these results are doubtful; see the notes after them.", "structure": {"cell": {"a": 9.818, "c": 6.886}, "sites": [["La", "4d", "1/3", "2/3", 0], ["La", "6g", 0.3369, 0, 0.25], ["Y", "2b", 0, 0, 0], ["Sn", "6g", 0.6751, 0, 0.25]], "relaxed_in": "r²SCAN", "starting_structure": "a calculated one from the Alexandria database"}, "values": {"sites": {"La1": {"Vzz_1e21_V_per_m2": 8.38, "asymmetry": 0.0, "Vzz_axis": "along c (towards a neighbouring La)", "isotope": "139La", "quadrupole_coupling_size_MHz": 41.8, "highest_NQR_line_MHz": 8.95}, "La2": {"Vzz_1e21_V_per_m2": 2.09, "asymmetry": 0.07, "Vzz_axis": "at right angles to c", "isotope": "139La", "quadrupole_coupling_size_MHz": 10.4, "highest_NQR_line_MHz": 2.22}, "Y": {"Vzz_1e21_V_per_m2": -1.34, "asymmetry": 0.0}, "Sn": {"Vzz_1e21_V_per_m2": -3.58, "asymmetry": 0.15}}}, "ground_state": {"method": "r²SCAN", "program": "dft", "energy_above_hull_meV_per_atom": 59, "magnetic_order": "ferromagnetic"}, "notes_on_the_results": {"notes": ["At Y and Sn, a coarser mesh of k-points may change the gradient by up to a quarter, or by 0.04 × 10²¹ V/m² where it is small."]}, "run_times": {"this_property": ["r²SCAN single point with electric field gradients, 2 runs (18 atoms, spin-polarised): 82 s (175 k-points) and 2.8 min (490 k-points) on 16 vCPUs (Intel Xeon)."]}}